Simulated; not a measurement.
{"formula": "ZnFeSiO4", "space_group": "Cmcm", "property": "effective masses", "method": {"name": "r²SCAN+U without spin–orbit coupling or phonons, as the bare bands' conductivity masses, averaged over each edge's carriers at 300 K", "program": "The DFT code and BoltzTraP2 26.3.1"}, "notes": ["A carrier's mass is the harmonic mean over directions.", "The distance to the next band is the least at one k-point, among the states within 0.1 eV of the edge.", "The moments are held in their order, which a real crystal may have lost at 300 K. Another order, even of nearly the same energy, can halve or double a heavy mass.", "Values are capped at 50 mₑ. A heavier mass is only rough, and the interpolation's noise can make it far too light.", "These masses can depend strongly on the U, and with the same U two codes differed by a quarter in one of our tests. Real carriers in such a crystal may hop as small polarons, which are left out.", "Coordinates of k are in the reciprocal axes of the conventional cell.", "The remaining notes are on the crystal's structure and ground state.", "In our tests on oxides, the gap in r²SCAN with a U missed measured ones by 0.5 eV on average, and was about as often too wide as too narrow.", "r²SCAN+U can choose the wrong magnetic order, or give one to a crystal that really has none."], "caution": "Some of these results are doubtful; see the notes after them.", "structure": {"cell": {"a": 5.743, "b": 8.568, "c": 6.085}, "sites": [["Zn", "4c", 0, 0.3377, 0.25], ["Fe", "4a", 0, 0, 0], ["Si", "4c", 0, 0.6487, 0.25], ["O", "8f", 0, 0.24, 0.5335], ["O", "8g", 0.2234, 0.5276, 0.25]], "relaxed_in": "r²SCAN+U (U = 2.5 eV on Fe)", "starting_structure": "a calculated one from the Alexandria database"}, "values": {"electron_mass_mₑ": 0.38, "electron_masses_by_direction_mₑ": {"along c": 0.32, "along b": 0.41, "along a": 0.44}, "electron_density_of_states_mass_mₑ": 0.38, "effective_density_of_conduction_states_at_300_K_per_cm3": 5.9e+18, "conduction_bottom_at": "Γ", "distance_to_the_next_conduction_band_of_its_spin_eV": 1.61, "hole_mass_mₑ": 10, "hole_masses_by_direction_mₑ": {"along a": 5.1, "along c": 10, "along b": "over 50"}, "hole_density_of_states_mass_mₑ": 15, "effective_density_of_valence_states_at_300_K_per_cm3": 1.5e+21, "valence_top_at": "zone-boundary point k = (0.5, 0.5, 0)", "distance_to_the_next_valence_band_of_its_spin_eV": 1.18}, "ground_state": {"method": "r²SCAN+U", "program": "dft", "energy_above_hull_meV_per_atom": 33, "magnetic_order": "antiferromagnetic"}, "notes_on_the_results": {"notes": ["Holes, whose edge lies at the zone-boundary point k = (0.5, 0.5, 0): 5.11 mₑ along a, 10.1 along c and 1900 along b, with a harmonic mean of 10.2. Their density-of-states mass, with all bands and valleys, is 15.0 mₑ. At the edge's own wavevector, the next band of its spin lies 1.52 eV lower. Among the states within 0.1 eV of the edge, that vertical distance falls to about 1.18 eV.", "The remaining notes are on the crystal's structure and ground state.", "In rougher runs, whose k-points may differ, another magnetic order lies only 1.7 meV per Fe above the one that is given, and has a gap in r²SCAN+U that is about 0.4 eV narrower."], "on_the_method": {"known_error": "We have no test on magnets or on bands as narrow as its holes', whose masses depend strongly on the functional and the U, and whose real carriers often hop as small polarons."}}, "run_times": {"this_property": ["r²SCAN+U single point with band energies, 6 runs (14 atoms, 294 k-points, spin-polarised): from 14 s (bands at 1 k-point) to 29 s (bands at 320 k-points) on 16 vCPUs (AMD EPYC), summing to 2.4 min.", "BoltzTraP2, band interpolation and Boltzmann transport (14 atoms, 4 bands, 439 irreducible k-points): 8 s on 4 vCPUs (AMD EPYC).", "Together these used 39 vCPU-minutes."]}}